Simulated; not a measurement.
{"formula": "Cu2CdGeTeS3", "space_group": "Cm", "property": "point defect", "of": {"defect": "Te vacancy"}, "method": {"name": "DD-RSH-CAM supercell at one k-point, with the atoms held where r²SCAN left them after a search in PBEsol, and corrected for its size", "program": "VASP 6.6.1, with our DFT code for the band gap and the permittivities, and pydefect 0.10.1 for the correction", "known_error": "Seven anion vacancies' levels were 0.2 eV from measured ones on average."}, "notes": ["Those differ slightly, which adds to the error of any difference between the runs, and can by itself fail a check.", "The remaining notes are on the crystal's structure and ground state.", "r²SCAN puts Cu's and Ag's filled d levels too high, so such a compound's gap is typically 0.6 to 1.1 eV too narrow, and can close."], "caution": "Some of these results are doubtful; see the notes after them.", "values": {"host_band_gap_eV": 1.52, "stable_charges": [0], "further_charges_may_be_stable": true, "transition_levels": []}, "structure": {"cell": {"a": 8.033, "b": 7.992, "c": 6.672, "beta": 125.58}, "sites": [["Cu", "4b", 0, 0.2234, 0], ["Cd", "2a", 0.4881, 0, 0.4547], ["Ge", "2a", 0.9656, 0, 0.4669], ["Te", "2a", 0.3575, 0, 0.7596], ["S", "2a", 0.8784, 0, 0.7346], ["S", "4b", 0.3474, 0.2754, 0.2073]], "relaxed_in": "r²SCAN", "starting_structure": "a calculated one from the Open Quantum Materials Database"}, "ground_state": {"method": "r²SCAN", "program": "our DFT code", "energy_above_hull_meV_per_atom": 41, "magnetic_order": "none"}, "notes_on_the_results": {"notes": ["Charges from +2 to 0 were calculated, in a supercell of 48 atoms whose images lie 10.4 Å apart. There, at one mean-value k-point, away from Γ, VASP relaxed six defect structures with PBEsol, and then, with r²SCAN, the best at each charge that the defect held. A relaxation stops, often at its first step in the second functional, once it is predicted to gain under 4 meV more in the first or 8 meV in the second, and that gain is counted. One that runs out of steps may have up to 50 meV left. The size correction (after Kumagai and Oba) uses a static permittivity of 11.2 to 11.7 by axis, from our DFT code's perturbation theory with r²SCAN. That functional gives this crystal a direct gap of only 0.50 eV, so the permittivity is a rough one, from a coarse k-mesh that avoids the points of high symmetry.", "VASP then ran DD-RSH-CAM on one of the defect's structures and on the perfect cell, with the atoms held. Those are the states that were stable in r²SCAN or might become so, and the hybrid hasn't tested any other charge. The valence-band top is the perfect cell's highest level, moved by r²SCAN's step from its k-point to the true top, and the gap of 1.5 eV is DD-RSH-CAM's by our DFT code. These values leave out spin–orbit coupling, which hardly changes the ground state's gap. DD-RSH-CAM's share of exact exchange falls from 100% at short range to 10% at long range, which is the inverse of the crystal's electronic permittivity, and is half way between at 0.4 Å. In our tests DD-RSH-CAM gives Cu₂O its measured gap, but makes those of CuCl, CuBr and CuI 0.5 to 0.8 eV too wide.", "The defect is neutral at every Fermi level, with no level found in the gap. No positive state was found to be stable in the gap. No negative state was found to be stable in the gap.", "Counting from the valence-band top, the study from r²SCAN's energies, in HSE06's gap of 1.2 eV, has no level in the gap.", "At a charge of 0, its nearest Ge (at first 2.56 Å away) moves about 0.5 Å inwards, its 2 nearest Cu (at first 2.58 Å away) move about 0.35 Å outwards, and its nearest Cd (at first 2.78 Å away) moves about 0.05 Å outwards.", "No run was made at a negative charge, since the search stops where PBEsol shows no level of the defect's own for more electrons, so such a state isn't ruled out."]}, "run_times": {"this_property": ["Our DFT code, r²SCAN DFPT permittivity and Born charges with their ground state (8 atoms, 245 k-points, further k-points of its own for the field's response): 1.9 min on 16 vCPUs (AMD EPYC).", "Our DFT code, RPA@r²SCAN dielectric matrix at one q-point with its ground state (8 atoms, 4 k-points, 727 empty bands, 150 eV screening cutoff): 11 s on 16 vCPUs (AMD EPYC).", "Our DFT code, DD-RSH-CAM single point (8 atoms, 80 k-points): 47 s on 16 vCPUs (AMD EPYC).", "Our DFT code, DD-RSH-CAM's screened stand-in single point with band energies (8 atoms, 80 k-points, bands at 1 k-point): 50 s on 16 vCPUs (AMD EPYC).", "Our DFT code, r²SCAN single point (8 atoms, 60 k-points): 6 s on 4 vCPUs (AMD EPYC).", "Our DFT code, HSE06 single point with band energies (8 atoms, 80 k-points, bands at 1 k-point): 44 s on 16 vCPUs (AMD EPYC).", "Our DFT code, r²SCAN single point with band energies (8 atoms, 5×5×5 k-mesh, bands at 4 k-points): 11 s on 4 vCPUs (AMD EPYC).", "Our DFT code, r²SCAN DFPT permittivity and Born charges with their ground state (8 atoms, 48 k-points): 69 s on 16 vCPUs (AMD EPYC).", "Our DFT code, r²SCAN DFPT Γ-point phonons with their ground state (8 atoms, 48 k-points): 9.9 min on 16 vCPUs (AMD EPYC).", "pydefect, finite-size charge corrections, 3 runs: 2 s each on 4 vCPUs, summing to 6 s.", "Its runs, timed or not, include those on the perfect crystal, and the semilocal search for the defect's structures."]}}